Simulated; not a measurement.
{"formula": "Y6SnBi2Te3", "space_group": "C2/m", "property": "Bader charges", "method": {"name": "r²SCAN+rVV10, with Bader's analysis of the density", "program": "our DFT code", "known_error": "In our tests on over 100 crystals, our DFT code's and VASP's mean charges of an element differed by 0.01 e in the median, and by about 0.3 e at most, in perchlorates, where our DFT code's match a calculation with all the electrons."}, "notes": ["A Bader charge is not an oxidation state: in a salt it's usually smaller, and in an alloy it also counts how the atoms share the space.", "Our own script averages the atoms' charges, and gives any maximum of the density on a bond between two like atoms of a non-metal or metalloid to those atoms.", "Electrons between the atoms, as in an electride, count as an atom's unless the density has a maximum there.", "The values leave out spin–orbit coupling."], "structure": {"cell": {"a": 19.146, "b": 4.397, "c": 8.782, "beta": 103.07}, "sites": [["Y", "4i", 0.1613, 0, 0.0828], ["Y", "4i", 0.1672, 0, 0.5808], ["Y", "4i", 0.5001, 0, 0.238], ["Sn", "2a", 0, 0, 0], ["Bi", "4i", 0.3332, 0, 0.6661], ["Te", "2c", 0, 0, 0.5], ["Te", "4i", 0.3313, 0, 0.1664]], "relaxed_in": "r²SCAN+rVV10", "starting_structure": "a calculated one from the Alexandria database"}, "values": {"mean_charges_e": {"Y": 1.68, "Sn": -2.06, "Bi": -1.77, "Te": -1.5}, "mean_basin_volumes_Å3": {"Y": 17.3, "Sn": 42.6, "Bi": 43.4, "Te": 42.2}}, "ground_state": {"method": "r²SCAN+rVV10", "program": "our DFT code", "energy_above_hull_meV_per_atom": 9, "magnetic_order": "none"}, "run_times": {"this_property": ["Our DFT code, r²SCAN+rVV10 single point with Bader charges (12 atoms, 288 k-points): 22 s on 16 vCPUs (AMD EPYC)."]}}